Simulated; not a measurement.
{"formula": "NiPdGa2", "space_group": "P2_1", "property": "optical response and colour of a metal", "method": {"name": "r²SCAN", "program": "dft", "known_error": "In our tests on 21 metals, its reflectance near 633 nm missed the measured one by 4 percentage points in the median, but by 19 to 28 in copper, TiN and AuAl₂, and in an earlier test by 38 in VN."}, "notes": ["The spectrum is that of independent particles, without local fields or spin–orbit coupling. The free electrons' damping isn't calculated, but taken as 0.1 eV. The transitions between bands are smeared by 0.1 eV, and their lifetimes, which would smooth peaks and dips, are left out.", "A reflectance is a flat surface's at normal incidence, and the colour is that of its mirror reflection in daylight. They and ε are means over polarisations. The film is free-standing and has that mean ε, and the sunlight is AM1.5G. The sphere is far smaller than the wavelength, and a value for a range is a mean over photon energy.", "The lowest plasmon is taken as the first energy at which ε₁ rises through zero with an ε₂ under 2, or under 5 if that zero is sharp. The strongest peak of energy loss can lie far higher. Over 8 eV ε₁ often grazes zero, so the plasmon can be many eV wide, and another zero could have counted. Its energy hasn't been tested against measurement."], "values": {"unscreened_plasma_energy_of_free_electrons_eV": 3.85, "least_unscreened_plasma_energy_over_polarisations_eV": 3.67, "polarisation_of_plasmon_and_onset": "none, as they are those of the mean ε", "lowest_plasmon_eV": 17.29, "interband_onset_eV": null, "reflectance_percent": {"450 nm": 53, "550 nm": 57, "633 nm": 59, "650 nm": 59}, "permittivity_at_633_nm": {"ε1": -0.38, "ε2": 28}, "interband_ε2": {"0.5 eV": 46, "0.75 eV": 45, "1 eV": 27, "1.25 eV": 26, "1.5 eV": 28, "2 eV": 26, "3 eV": 15, "5 eV": 9.3}, "plasmonic_quality_−ε1/ε2_at_633_nm": 0.01, "colour_CIELAB": {"L*": 80, "a*": 1, "b*": 4, "C*": 4}, "sunlight_absorbed_by_an_opaque_piece_percent": 43, "daylight_through_a_10_nm_film_percent": 20, "width_of_hyperbolic_range_eV": 0.0, "absorption_of_a_small_sphere_in_water_um2_per_um3": {"400 to 700 nm": 14, "700 to 1350 nm": 4.7}, "mean_interband_ε2_from_800_to_2500_nm": 35}, "structure": {"cell": {"a": 4.764, "b": 4.771, "c": 4.773, "beta": 90.96}, "sites": [["Ni", "2a", 0.1068, 0, 0.3569], ["Pd", "2a", 0.3897, 0.2173, 0.8582], ["Ga", "2a", 0.0888, 0.5074, 0.1732], ["Ga", "2a", 0.3988, 0.6987, 0.6456]], "relaxed_in": "r²SCAN", "starting_structure": "a calculated one from the Open Quantum Materials Database"}, "ground_state": {"method": "r²SCAN", "program": "dft", "energy_above_hull_meV_per_atom": 37, "magnetic_order": "none"}, "notes_on_the_results": {"notes": ["The free electrons' plasma energy is 3.85 eV (4.0 at 37° from c, 3.9 along b and 3.7 at 36° from a). The mean ε₁ first rises through zero at 1.00 eV, but with an ε₂ of 29 that is too damped to count as a plasmon. The lowest zero that is sharp, or has little loss, is the plasmon at 17.29 eV.", "Up to 8 eV, the mean ε₂ of the transitions between bands has a local peak of 58 at 0.6 eV. It is already over 1 at 0.3 eV, the lowest energy that is looked at, so no onset is given. A clear window, in which it stays under 1 just above the plasmon, is looked for only where the plasmon lies under 5 eV.", "At 633 nm, by axis, ε is −1.1 + 28i along b, −0.85 + 26i at 41° from a and 0.82 + 29i at 40° from c.", "The absorption of a small sphere of it in water has no strong, clear peak between 0.5 and 5 eV, but rises to 52 μm² per μm³ by 5 eV. The sphere's plasmon needs ε₁ near −3.5 and a small ε₂.", "From 4.33 eV to 4.99 eV, ε₁ is negative for one polarisation and positive for another, and that is the widest of several such stretches. But to count as hyperbolic it has to be larger in size than ε₂ in both, and no such range is 0.05 eV wide. Within that stretch it comes nearest at 4.57 eV, where ε is −0.45 + 8.9i along c and 0.42 + 8.8i along b."]}, "run_times": {"this_property": ["r²SCAN single point with independent-particle optics (8 atoms, 540 k-points, 270-point k-mesh for the optics, 119 bands, k·p interpolation between the k-points): 2.2 min on 4 vCPUs (AMD EPYC)."]}}